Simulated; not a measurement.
{"formula": "Ir2GeSi", "space_group": "P2_1/m", "property": "orbital make-up of the electronic states", "method": {"name": "r²SCAN, with Löwdin's projections of the states", "program": "our DFT code", "known_error": "In our tests on 61 crystals, our DFT code and VASP agreed within 0.05 eV on a centre and 1 point on a share nine times in ten, but another choice of orbitals often changes a share by 10 to 60% of itself, and typically moves a centre by 0.1 eV, or by 0.3 for an early metal's d and 0.7 for a metal's p."}, "notes": ["Our DFT code projects the states on free atoms' orbitals, made orthogonal by Löwdin's method, and our own script averages over energy, so counts and shares are approximate.", "A shell's centre is the mean energy of the middle 80% of its filled states, over all its element's atoms, and its marks are the means around their 10% and 90% points. Its count includes its share of the bonds, so a formally empty shell has one too.", "Energies are from the Fermi level, and states are counted down to −12 eV, or −17 for Ge 4s, Ge 4p and Si 3p. A shell may have gaps between its marks, so its centre is a mean and needn't be a level. Weight in a distant band can pull a mark far out, and the centre too.", "Densities of states are of both spins, and are converged to about 5%, except beside narrow peaks and in dips. Those at the Fermi level are averaged over about 0.1 eV, so beside a steep edge they take in its tail.", "The rest of the states lies in shells that aren't named, such as most elements' outer s, or in no orbital, as between the atoms. Most metals' empty p shells aren't projected on, so their neighbours' counts and shares take in part of that weight.", "These states are calculated without spin–orbit coupling, which would split Ir 5d."], "values": {"filled_shells": {"Ir 5d": {"electrons_per_atom": 8.1, "centre_eV": -3.15, "lower_mark_eV": -6.1, "upper_mark_eV": -0.8}, "Ge 4s": {"electrons_per_atom": 1.4, "centre_eV": -9.34, "lower_mark_eV": -11.8, "upper_mark_eV": -3.8}, "Ge 4p": {"electrons_per_atom": 2.7, "centre_eV": -4.28, "lower_mark_eV": -8.2, "upper_mark_eV": -1.2}, "Si 3p": {"electrons_per_atom": 2.6, "centre_eV": -4.55, "lower_mark_eV": -8.1, "upper_mark_eV": -1.4}}, "states_at_the_fermi_level_per_eV_per_atom": 0.51, "mean_states_per_eV_per_atom_in_ranges_from_the_fermi_level": {"−1.5 to 0 eV": 0.72, "−0.3 to 0 eV": 0.58, "0 to 0.3 eV": 0.36, "0 to 1.5 eV": 0.19}, "shares_at_the_fermi_level_percent": {"Ir 5d": 60, "Ge 4p": 16, "Si 3p": 12, "Ge 4s": 3, "the rest": 8}, "states_at_the_fermi_level_per_eV_per_atom_of_its_element": {"Ir 5d": 0.62, "Ge 4s": 0.064, "Ge 4p": 0.32, "Si 3p": 0.25}}, "structure": {"cell": {"a": 5.537, "b": 3.444, "c": 6.258, "beta": 89.93}, "sites": [["Ir", "2e", -0.0017, 0.25, 0.2184], ["Ir", "2e", 0.5032, 0.25, 0.3053], ["Ge", "2e", 0.6892, 0.25, 0.9265], ["Si", "2e", 0.1831, 0.25, 0.5706]], "relaxed_in": "r²SCAN", "starting_structure": "a calculated one from the Open Quantum Materials Database"}, "ground_state": {"method": "r²SCAN", "program": "our DFT code", "energy_above_hull_meV_per_atom": 18, "magnetic_order": "none"}, "notes_on_the_results": {"notes": ["Within 1.5 eV of the Fermi level the density of states, per eV and atom and averaged over about 0.1 eV, is highest (0.96) at −1.00 eV. Within 1.5 eV of the Fermi level it is lowest (0.13) at +1.20 eV.", "The remaining notes are on the crystal's structure and ground state.", "The crystal lies 18 meV per atom above another structure of this formula, one from Alexandria in space group P2_1/c."]}, "run_times": {"this_property": ["Our DFT code, r²SCAN single point with density of states (8 atoms, 420 k-points, 2,508-point k-mesh for the density of states): 31 s on 16 vCPUs (AMD EPYC)."]}}